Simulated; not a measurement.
{"formula": "RbBiBe2Cl8", "space_group": "R-3", "property": "relaxed structure and formation energy", "method": {"name": "r²SCAN+rVV10", "program": "dft"}, "notes": ["The values with spin–orbit coupling rest on a further run, with no atom moved. All the others leave it out. In our tests on four compounds of Pb, formation energies lay 0.12 eV per atom below measured enthalpies on average without the coupling, and 0.03 below with it.", "The hull is built from a list of measured and predicted phases of these elements, in the same method. Most of those were relaxed by a learned potential and then loosely by DFT, which in a few left the potential's cell as it was.", "Without spin–orbit coupling, which lowers free atoms of Tl, Pb, Bi and Po, the cohesive energy is too high.", "A label such as Cl1 counts that element's sites, in the structure's order.", "The formation energy is relative to bcc Rb, rhombohedral Bi, hcp Be and Cl₂ molecules.", "Our list of phases has no other structure of this formula, so none was compared.", "Without spin–orbit coupling, the gap in r²SCAN+rVV10 of a compound of Pb, Bi or Po can be far wider than the real one, as it is in PbTe and Bi₂Te₃.", "With spin–orbit coupling a gap in r²SCAN+rVV10 is usually too narrow, so it needn't be nearer the real one than the gap without."], "values": {"formation_energy_eV_per_atom": -1.654, "energy_above_hull_meV_per_atom": 25, "cohesive_energy_eV_per_atom": 3.46, "band_gap_eV": 3.83, "gap_is_direct": false, "least_direct_gap_eV": 3.87, "density_g_per_cm3": 3.36, "volume_Å3_per_atom": 24.57, "magnetic_order": "none", "formation_energy_with_spin_orbit_eV_per_atom": -1.617, "band_gap_with_spin_orbit_eV": 2.65, "least_direct_gap_with_spin_orbit_eV": 2.7, "dimensions_of_bonding": 3, "is_polar": false, "nearest_neighbours_Å": {"Be–Cl": 1.93, "Bi–Cl": 2.73, "Rb–Cl": 3.53}, "neighbours": {"Rb": "12 Cl (6 at 3.53 and 6 at 3.56 Å) [RbCl₁₂ cuboctahedron]", "Bi": "6 Cl at 2.73 Å [BiCl₆ octahedron]", "Be": "4 Cl (1 at 1.93 and 3 at 2.07 Å) [BeCl₄ tetrahedron]", "Cl1": "1 Be at 1.93 Å and 3 Rb at 3.56 Å", "Cl2": "1 Be at 2.07 Å, 1 Bi at 2.73 Å and 1 Rb at 3.53 Å"}, "lowest_mixture_of_other_formulas": [{"formula": "RbBi2Cl7", "space_group": "P-1", "share_of_atoms": 0.417, "formation_energy_eV_per_atom": -1.485, "structure_is_by_analogy": true}, {"formula": "BeCl2", "space_group": "I4_1/acd", "share_of_atoms": 0.375, "formation_energy_eV_per_atom": -1.707, "structure_is_from": "the Materials Project"}, {"formula": "RbBeCl3", "space_group": "C2/m", "share_of_atoms": 0.208, "formation_energy_eV_per_atom": -2.015, "structure_is_from": "OQMD"}], "energy_above_that_mixture_meV_per_atom": 25}, "structure": {"cell": {"a": 6.155, "c": 26.958}, "sites": [["Rb", "3a", 0, 0, 0], ["Bi", "3b", 0, 0, 0.5], ["Be", "6c", 0, 0, 0.2532], ["Cl", "6c", 0, 0, 0.3248], ["Cl", "18f", 0.0209, 0.3238, 0.774]], "relaxed_in": "r²SCAN+rVV10", "before_relaxation": {"source": "a calculated one from the Alexandria database", "space_group": "R-3", "cell": {"a": 6.253, "c": 29.815}, "sites": [["Rb", "3a", 0, 0, 0], ["Bi", "3b", 0, 0, 0.5], ["Be", "6c", 0, 0, 0.2458], ["Cl", "6c", 0, 0, 0.3111], ["Cl", "18f", 0.0104, 0.3164, 0.778]]}}, "notes_on_the_results": {"notes": ["DFT reaches this structure both by itself and after a learned potential has taken the relaxation's first steps. No distortion of lower symmetry was looked for, except any that an order of spins or orbitals brings, so the crystal may be unstable against one.", "Through its 6 Cl, Bi shares corners with 6 Be. Through its 4 Cl, Be shares corners with 3 Bi. That count leaves out Rb.", "No moments survive from a start with parallel spins.", "The band gap is indirect, from a point near k = (0.22, 0.32, 0.6) to the zone-boundary point k = (0.5, 0, 0.5). The least direct gap lies at the zone-boundary point k = (0, 0.5, 1). Here k is in the reciprocal axes of the conventional cell."], "on_the_method": {"known_error": "On compounds with a large volume per atom in our tests, it missed measured formation enthalpies by 0.06 eV per atom and volumes by 1.7% on average. Its competing phases and elements may have used any of our builds. Put on one zero, their energies agreed within 0.13 meV per atom in nine of ten, but about one magnetic run in fifty ended in another state."}}, "run_times": {"relaxation_and_ground_state": ["The learned potential PET-MAD, first guess at the structure, which DFT may not use (12 atoms): 17 s on 4 vCPUs (Intel Xeon).", "r²SCAN+rVV10 single point, 3 runs (12 atoms): from 8 s (25 k-points) to 17 s (32 k-points, spin-polarised) on 4 vCPUs (Intel Xeon), summing to 42 s.", "r²SCAN+rVV10 single point (12 atoms, 196 k-points): 7 s on 16 vCPUs (Intel Xeon).", "r²SCAN+rVV10 relaxation (12 atoms, 32 k-points, 7 steps): 7 s on 16 vCPUs (Intel Xeon).", "r²SCAN+rVV10 relaxation, 2 runs (12 atoms, 25 k-points): 11 s (2 steps) and 13 s (6 steps) on 4 vCPUs (Intel Xeon).", "r²SCAN+rVV10 single point with band energies, 2 runs (12 atoms, 32 k-points): 10 s (bands at 52 k-points) and 15 s (bands at 59 k-points) on 16 vCPUs (Intel Xeon).", "r²SCAN+rVV10 single point with band energies (12 atoms, 32 k-points, bands at 15 k-points): 13 s on 4 vCPUs (Intel Xeon).", "r²SCAN+rVV10+SOC single point with band energies, 2 runs (12 atoms, 25 k-points): 7 s (with a search for the band edges over many further k-points) and 8 s (bands at 9 k-points) on 16 vCPUs (Intel Xeon).", "Together these used 21 vCPU-minutes."]}}